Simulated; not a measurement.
{"formula": "Cu2Mg(PO4)2", "space_group": "C2", "property": "orbital make-up of the electronic states", "method": {"name": "r²SCAN+U (U = 3 eV on Cu), with Löwdin's projections of the states", "program": "our DFT code", "known_error": "In our tests on eleven compounds of Cr to Ni, VASP's U, which acts on other orbitals than our DFT code's, gave the d states 1 to 9 points more of the valence edge, in one made the lowest empty state another band's, and moved the d states' centre up by up to 0.4 eV and the anion's p down by up to 0.6 in the five where those were compared, while another choice of orbitals often changes a share by 10 to 60% of itself."}, "notes": ["Our DFT code projects the states on free atoms' orbitals, made orthogonal by Löwdin's method, and our own script averages over energy, so counts and shares are approximate.", "A shell's centre is the mean energy of the middle 80% of its filled states, over all its element's atoms, and its marks are the means around their 10% and 90% points. Its count includes its share of the bonds, so a formally empty shell has one too.", "What a shell has below the lowest energy that is counted, as in the 2s bands of N, O and F, is left out, so its count can be short.", "Energies are from the valence-band top, and states are counted down to −12 eV. A shell may have gaps between its marks, so its centre is a mean and needn't be a level. Weight in a distant band can pull a mark far out, and the centre too.", "The U lowers the filled states of the shell that it acts on and raises the empty ones, so these figures depend on its size.", "The shares of the highest filled and the lowest empty state are means over any states that are degenerate with them. Those within 0.3 eV can differ, since a flatter band nearby can outweigh that state.", "The rest of the states lies in shells that aren't named, such as most elements' outer s, or in no orbital, as between the atoms. Most metals' empty p shells aren't projected on, so their neighbours' counts and shares take in part of that weight.", "The remaining notes are on the crystal's structure and ground state.", "In our tests on ten oxides and oxychlorides of divalent Cu, the gap in r²SCAN with a U missed measured ones by 0.4 eV on average, and was from 1.0 too narrow to 0.4 too wide.", "r²SCAN+U can choose the wrong magnetic order, or give one to a crystal that really has none."], "caution": "The crystal's structure or ground state is in some doubt; see the notes after the results.", "values": {"filled_shells": {"Cu 3d": {"electrons_per_atom": 9.2, "centre_eV": -3.36, "lower_mark_eV": -5.5, "upper_mark_eV": -1.5}, "P 3p": {"electrons_per_atom": 1.0, "centre_eV": -5.38, "lower_mark_eV": -6.7, "upper_mark_eV": -2.6}, "O 2p": {"electrons_per_atom": 5.1, "centre_eV": -3.15, "lower_mark_eV": -6.7, "upper_mark_eV": -0.6}}, "shares_within_0.3_eV_of_the_valence_band_top_percent": {"O 2p": 84, "Cu 3d": 13, "the rest": 2}, "shares_within_0.3_eV_of_the_conduction_band_bottom_percent": {"Cu 3d": 72, "O 2p": 21, "P 3p": 1, "the rest": 6}, "shares_of_the_highest_filled_state_percent": {"O 2p": 83, "Cu 3d": 14, "the rest": 3}, "shares_of_the_lowest_empty_state_percent": {"Cu 3d": 72, "O 2p": 21, "P 3p": 1, "the rest": 7}}, "structure": {"cell": {"a": 5.518, "b": 9.483, "c": 6.061, "beta": 116.25}, "sites": [["Cu", "2a", 0, 0, 0], ["Cu", "2b", 0, 0.2313, 0.5], ["Mg", "2a", 0, 0.3482, 0], ["P", "2a", 0, 0.6399, 0], ["P", "2b", 0, 0.895, 0.5], ["O", "4c", 0.0433, 0.9947, 0.3233], ["O", "4c", 0.1029, 0.5377, 0.8621], ["O", "4c", 0.2337, 0.7415, 0.1571], ["O", "4c", 0.2491, 0.8002, 0.6459]], "relaxed_in": "r²SCAN+U (U = 3 eV on Cu)", "starting_structure": "a calculated one from the Materials Project"}, "ground_state": {"method": "r²SCAN+U", "program": "our DFT code", "energy_above_hull_meV_per_atom": 71, "magnetic_order": "antiferromagnetic"}, "notes_on_the_results": {"notes": ["The remaining notes are on the crystal's structure and ground state.", "Another structure of this formula, one from the Materials Project in space group P1, lies 71 meV per atom below the crystal.", "The electrons with a U may settle in several states, and this is the lowest that a search found in this cell."]}, "run_times": {"this_property": ["Our DFT code, r²SCAN+U single point with density of states (26 atoms, 108 k-points, 720-point k-mesh for the density of states, spin-polarised): 20 min on 16 vCPUs (Intel Xeon)."]}}